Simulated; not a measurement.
{"formula": "GdPo", "space_group": "P-6m2", "property": "optical response and colour of a metal", "method": {"name": "r²SCAN+rVV10", "program": "dft", "known_error": "In our tests on 21 metals, its reflectance near 633 nm missed the measured one by 4 percentage points in the median, but by 19 to 28 in copper, TiN and AuAl₂, and in an earlier test by 38 in VN."}, "notes": ["The spectrum is that of independent particles, without local fields or spin–orbit coupling. The free electrons' damping isn't calculated, but taken as 0.1 eV. The transitions between bands are smeared by 0.1 eV, and their lifetimes, which would smooth peaks and dips, are left out.", "A reflectance is a flat surface's at normal incidence, and the colour is that of its mirror reflection in daylight. They and ε are means over polarisations. The film is free-standing and has that mean ε, and the sunlight is AM1.5G. The sphere is far smaller than the wavelength, and a value for a range is a mean over photon energy. The dip is the lowest clear local minimum from 390 to 750 nm, and its place is only rough.", "These are the figures of the magnetic order that is given, and can change much with that order. The plasma energy and colour can be far off if the moments are false. r²SCAN+rVV10 misplaces the f levels of Gd, so the transitions from or to them are unreliable.", "The lowest plasmon is taken as the first energy at which ε₁ rises through zero with an ε₂ under 2, or under 5 if that zero is sharp. The strongest peak of energy loss can lie far higher. Over 8 eV ε₁ often grazes zero, so the plasmon can be many eV wide, and another zero could have counted. Its energy hasn't been tested against measurement.", "The remaining notes are on the crystal's structure and ground state.", "Two compounds that might be among its lowest competing phases, Gd₈Po₃ (structure by analogy, space group C2/m, with 44 atoms in its primitive cell) and Gd₂Po (structure by analogy, space group Pnma, with 36 atoms in its primitive cell), went uncalculated, so the energy above the hull may be too low.", "Rough estimates, from structures that learned potentials relaxed, put some other structures of this formula higher, and DFT didn't calculate them.", "Nearly all the compounds of Po from which the hull is built are copies of like elements' compounds, so a missing competing phase is likelier than usual."], "caution": "The crystal's structure or ground state is in some doubt; see the notes after the results.", "structure": {"cell": {"a": 4.198, "c": 4.215}, "sites": [["Gd", "1a", 0, 0, 0], ["Po", "1d", "1/3", "2/3", 0.5]], "relaxed_in": "r²SCAN+rVV10", "starting_structure": "a guess, made by putting other elements into another crystal's structure, with its cell estimated from like compounds, by learned potentials and a fit to DFT's volumes"}, "values": {"unscreened_plasma_energy_of_free_electrons_eV": 1.44, "least_unscreened_plasma_energy_over_polarisations_eV": 1.34, "polarisation_of_plasmon_and_onset": "along c", "lowest_plasmon_eV": 14.2, "interband_onset_eV": 0.65, "reflectance_percent": {"450 nm": 34, "550 nm": 35, "633 nm": 34, "650 nm": 34}, "permittivity_at_633_nm": {"ε1": 9.5, "ε2": 7.6}, "dip_in_reflectance": {"wavelength_nm": 390, "reflectance_percent": 33}, "interband_ε2": {"0.5 eV": 2.7, "0.75 eV": 4.4, "1 eV": 7.1, "1.25 eV": 7.9, "1.5 eV": 9.3, "2 eV": 7.4, "3 eV": 8.7, "5 eV": 12}, "colour_CIELAB": {"L*": 66, "a*": -3, "b*": 1, "C*": 3}, "sunlight_absorbed_by_an_opaque_piece_percent": 64, "daylight_through_a_10_nm_film_percent": 42, "width_of_hyperbolic_range_eV": 0.0, "absorption_of_a_small_sphere_in_water_um2_per_um3": {"400 to 700 nm": 10, "700 to 1350 nm": 3.9}, "mean_interband_ε2_from_800_to_2500_nm": 6.5}, "ground_state": {"method": "r²SCAN+rVV10", "program": "dft", "energy_above_hull_meV_per_atom": 0, "magnetic_order": "ferromagnetic"}, "notes_on_the_results": {"notes": ["The free electrons' plasma energy is 1.44 eV (1.3 across c and 1.6 along c). The plasmon is given for light polarised along c, where the crystal conducts best. That polarisation's ε₁ first rises through zero at 0.40 eV, but with an ε₂ of 4.1 that is too damped to count as a plasmon. With such a loss a zero counts only if its width is under a fifth of its energy, and this one's width is 0.10 eV, which depends on the assumed damping. The lowest zero that is sharp, or has little loss, is the plasmon at 14.20 eV.", "Up to 8 eV, the mean ε₂ of the transitions between bands has local peaks of 10 at 1.6 eV, 10 at 2.4 eV, 12 at 4.1 eV and 14 at 5.2 eV. For light polarised along c, the ε₂ of the transitions between bands first reaches 1 at 0.65 eV. A clear window, in which it stays under 1 just above the plasmon, is looked for only where the plasmon lies under 5 eV.", "At 633 nm, depending on the polarisation, it reflects 32% across c and 36% along c, a contrast of 3 points by the unrounded values.", "The absorption of a small sphere of it in water has no strong, clear peak between 0.5 and 5 eV, but rises to 30 μm² per μm³ by 5 eV. The sphere's plasmon needs ε₁ near −3.5 and a small ε₂.", "From 5.17 eV to 5.40 eV, ε₁ is negative for one polarisation and positive for another, and that is the widest of several such stretches. But to count as hyperbolic it has to be larger in size than ε₂ in both, and no such range is 0.05 eV wide. Within that stretch it comes nearest at 5.24 eV, where ε is 1.6 + 13i across c and −1.7 + 15i along c.", "The remaining notes are on the crystal's structure and ground state.", "r²SCAN+rVV10 can choose the wrong magnetic order in a metal."]}, "run_times": {"this_property": ["r²SCAN+rVV10 single point with independent-particle optics (2 atoms, 16×16×16 k-mesh, 31 empty bands, k·p interpolation between the k-points, spin-polarised): 13 min on 4 vCPUs (Intel Xeon)."]}}